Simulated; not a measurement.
{"formula": "Ba2Pt4Ga3Si", "space_group": "P-4m2", "property": "plasma frequency and Fermi velocity", "method": {"name": "r²SCAN", "program": "The DFT code and BoltzTraP2 26.3.1", "known_error": "In our tests on 28 metals, its plasma frequencies missed the measured ones by 13% in the median and were mostly too high, most of all in the magnets Fe and FeSn, at 1.7 and 2.6 times the measured."}, "notes": ["BoltzTraP2 interpolated the bands from 252 irreducible k-points. The sums over the Fermi surface are at 300 K, without spin–orbit coupling. The plasma frequency is Drude's, unscreened. All electrons are taken to have one mean free path λ, which isn't calculated. Correlations that make electrons heavier are left out."], "structure": {"cell": {"a": 4.497, "c": 10.227}, "sites": [["Ba", "2g", 0, 0.5, 0.2489], ["Pt", "1a", 0, 0, 0], ["Pt", "1b", 0.5, 0.5, 0], ["Pt", "2g", 0, 0.5, 0.6145], ["Ga", "1c", 0.5, 0.5, 0.5], ["Ga", "2g", 0, 0.5, 0.8782], ["Si", "1d", 0, 0, 0.5]], "relaxed_in": "r²SCAN", "starting_structure": "a calculated one from the Alexandria database"}, "values": {"plasma_frequency_eV": 4.14, "rms_fermi_velocity_1e5_m_per_s": 5.0, "resistivity_times_mean_free_path_1e-16_ohm_m2": 16.0, "lowest_plasma_frequency_eV": 2.06, "highest_plasma_frequency_eV": 4.85, "resistivity_times_mean_free_path_along_best_axis_1e-16_ohm_m2": 11.8, "resistivity_times_mean_free_path_along_worst_axis_1e-16_ohm_m2": 56.5}, "ground_state": {"method": "r²SCAN", "program": "dft", "energy_above_hull_meV_per_atom": 86, "magnetic_order": "none"}, "notes_on_the_results": {"notes": ["The plasma frequency is 4.85 eV in the ab plane and 2.06 along c, with a root mean square of 4.14. On their own k-mesh, these sums have 0.54 states per eV and atom at the Fermi level.", "The resistivity times λ is 11.8 × 10⁻¹⁶ Ω m² in the ab plane and 56.5 along c, with a harmonic mean of 16.0."]}, "run_times": {"this_property": ["r²SCAN single point with band energies (10 atoms, 216 k-points, bands at 50 k-points): 36 s on 4 vCPUs (AMD EPYC).", "r²SCAN single point with band energies, 4 runs (10 atoms, 216 k-points): from 15 s (bands at 105 k-points) to 34 s (bands at 320 k-points) on 16 vCPUs (AMD EPYC), summing to 1.9 min.", "BoltzTraP2, band interpolation and Boltzmann transport, 3 runs (10 atoms, 10 bands): from 6 s (50 irreducible k-points) to 8 s (252 irreducible k-points) on 4 vCPUs (AMD EPYC), summing to 20 s.", "Together these used 33 vCPU-minutes."]}}